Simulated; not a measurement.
{"material": "amorphous SiO₂/largely crystalline HfO₂ with an oxide layer of 50% Nb and 50% Tm", "family": "dipole layers between amorphous silica and largely crystalline hafnia", "design": {"dopant": "Tm", "codopant": "Nb", "share": 50}, "added_cations_1e14_per_cm2": {"Nb": 3.63, "Tm": 3.63}, "method": "Learned potentials made this structure. NEP89 quenched the two films, and PET-MAD relaxed them, and then, with every mass set to 25 u, melted the middle of the stack at 5000 K, held it at 3200 K for 4.5 ps, cooled it to 1400 K in 9 ps and then to 100 K, and relaxed it. r²SCAN in our DFT code at 500 eV (PAW, Γ point, dipole correction) then relaxed it for up to 12 steps, towards 0.12 eV/Å. Atoms tagged 0 stayed where the potentials put them, and those tagged 2 moved as one body. The undoped stacks' and crystalline oxides' values were calculated beforehand in our DFT code, with the same PAW files. A threshold shift is the vacuum step of a blank, which is the same stack with a layer of HfO₂, less this stack's. The learned potential is poor for open 4f shells, so it melted Lu in place of Tm, and only the DFT relaxation tells the two apart. There Tm is trivalent, with its 4f electrons held in the core, so their levels are left out of the gap.", "check_against_measurements": "This method missed its check: for six elements, differences between mean shifts were 0.32 V off, where 0.25 was allowed and predicting no change gives 0.44. That supports a large change's direction, and not its size. The other quantities are unchecked. No measured shift was compared for Nb. No measured shift was compared for Tm.", "limits": "There is no silicon channel, gate metal or fixed charge, and the layer was put at the interface by hand. The potentials have no explicit long-range electrostatics. PET-MAD's energies favour large dipoles more than r²SCAN's do, so it probably exaggerates differences between layers. The slab's free faces can set its gap. The melt's height is fixed by an assumed volume for each oxide, which the added thickness mostly repeats.", "note": "This is one small glass. Its step scatters from glass to glass by 0.6 to 1.2 V, depending on the layer, so only the mean of many is a prediction. A state's shares are as our DFT code divides it among the atoms, and another division would give other shares.", "caution": "Some of these results are doubtful; see the notes after them.", "zero_of_the_shifts": "The blank only adds HfO₂ to HfO₂, which should shift nothing, yet its vacuum step lies 0.26 ± 0.05 V from that of the stack with no layer, for an unknown cause. So the zero of these shifts is unsure by about that much, and those from the blank were mostly more negative than the measured ones. This layer's mean shift is negative from the blank and positive from the stack with no layer, so the calculation doesn't show which way it moves a threshold.", "threshold_shift_of_all_cells_V": {"mean": -0.153, "standard_error": 0.073, "cells": 128, "mean_from_the_stack_with_no_layer": 0.112}, "r2SCAN": {"vacuum_step_hafnia_less_silica_eV": -0.362, "slab_gap_eV": 3.294, "highest_filled_state_shares": {"Si": 0.0, "O": 0.95, "Hf": 0.05, "Tm": 0.0, "Nb": 0.0}, "lowest_empty_state_shares": {"Si": 0.01, "O": 0.35, "Hf": 0.08, "Tm": 0.02, "Nb": 0.54}, "threshold_shift_V": -1.433, "largest_force_left_eV_per_angstrom": 0.102, "dopants": {"Nb": {"effective_coordination_number": 4.68, "oxygen_bond_angstrom": 1.924, "share_of_its_oxygens_on_Si": 0.11, "share_of_its_oxygens_on_Hf": 0.5}, "Tm": {"effective_coordination_number": 4.78, "oxygen_bond_angstrom": 2.202, "share_of_its_oxygens_on_Si": 0.3, "share_of_its_oxygens_on_Hf": 0.5}}, "Si_O_Si_bridges": 45, "oxygens_on_one_Si": 6, "O_O_bonds": 0}, "structure_from_the_learned_potentials": {"cell_angstrom": [10.5, 10.5, 29.0], "elements": "Si O O Si O O Si O O O O O O O O O O O Si Si O Si O O O O Si Si O O Si O O Si Si O Si O Si Si O O O O Si Si O O O O O O O Si Si O O O Si Si Si O O Si O O O Si O O O Si O O O O Hf O O O O Hf O O O O Hf O O O O O O Hf O Hf O O Hf O O O O Hf Hf Hf Hf Hf O Hf Hf Hf Hf O Hf Hf Hf O Hf O O O O Hf O Hf O O O O O O O O O O Hf O O Hf O Hf O O Tm Tm O O O O O O Nb Nb O O Tm Nb O O O O O O Nb Tm O O", "tags": "001001101000110110010000100110111011001001111000011011011100100101110101111211211112112222121222212212221121211121221122111221112212122211222112111111111111111111111111", "positions_angstrom": [[9.808, 4.388, 5.807], [6.827, 3.411, 7.601], [0.096, 8.159, 10.844], [0.954, 9.727, 6.254], [6.502, 7.398, 5.258], [4.88, 6.706, 9.725], [2.982, 4.479, 8.954], [2.878, 5.903, 8.163], [8.467, 7.46, 9.612], [0.759, 0.532, 5.269], [5.803, 4.938, 5.81], [9.678, 7.114, 7.262], [4.512, 5.486, 14.75], [4.729, 10.28, 10.688], [9.866, 4.404, 7.422], [3.382, 8.555, 8.958], [8.966, 7.914, 14.022], [4.779, 7.23, 7.096], [6.358, 0.833, 6.242], [5.457, 1.198, 11.05], [8.28, 4.0, 5.413], [10.03, 7.358, 5.699], [0.396, 3.266, 5.314], [7.738, 0.859, 7.141], [5.074, 5.475, 12.275], [0.888, 8.255, 5.573], [6.811, 3.658, 6.004], [0.742, 9.518, 11.471], [8.843, 1.961, 11.876], [4.859, 0.7, 6.958], [10.49, 4.204, 8.916], [9.917, 2.994, 9.841], [4.703, 2.298, 11.936], [3.263, 0.778, 7.393], [5.817, 3.323, 8.891], [3.393, 4.755, 10.506], [3.914, 7.117, 8.439], [10.159, 9.804, 7.276], [9.587, 9.404, 14.112], [6.037, 6.415, 6.454], [4.265, 3.652, 8.42], [7.835, 5.568, 14.236], [5.953, 1.88, 9.627], [1.555, 3.797, 8.783], [4.908, 5.39, 10.665], [0.844, 1.93, 6.119], [7.196, 6.24, 7.612], [6.655, 10.052, 5.261], [10.175, 5.834, 5.132], [5.953, 5.548, 17.311], [10.34, 5.6, 9.776], [2.39, 1.992, 6.682], [0.26, 0.494, 11.021], [3.373, 9.86, 9.933], [7.415, 8.677, 5.656], [0.441, 9.401, 13.111], [9.015, 6.303, 11.932], [3.066, 0.685, 9.006], [9.21, 0.554, 7.788], [8.287, 7.394, 8.03], [8.112, 6.804, 13.188], [6.299, 2.237, 5.398], [8.869, 8.301, 5.011], [9.625, 1.551, 10.514], [10.222, 1.77, 7.319], [6.091, 4.442, 10.054], [6.678, 0.64, 11.981], [7.804, 1.266, 12.92], [7.6, 8.695, 7.298], [8.918, 0.632, 9.373], [2.43, 9.941, 6.922], [9.654, 6.858, 10.543], [8.197, 5.39, 18.236], [5.955, 7.451, 15.532], [2.865, 5.43, 17.011], [6.252, 9.005, 23.978], [2.48, 3.91, 18.716], [2.874, 10.237, 20.383], [2.754, 9.008, 23.979], [0.654, 2.71, 18.764], [9.714, 5.497, 20.406], [9.887, 9.185, 17.673], [6.284, 2.701, 20.46], [4.499, 6.602, 21.975], [8.477, 3.044, 19.229], [2.305, 9.527, 11.117], [4.497, 2.605, 23.551], [9.75, 6.566, 23.936], [1.001, 9.327, 22.166], [2.75, 3.753, 23.989], [1.515, 6.48, 14.601], [6.248, 1.312, 23.922], [4.499, 3.616, 18.744], [2.751, 10.442, 22.446], [0.993, 1.357, 21.966], [6.253, 10.443, 22.449], [4.496, 1.352, 21.966], [0.7, 5.292, 18.302], [9.752, 10.447, 22.452], [9.752, 9.01, 23.984], [9.872, 7.936, 19.384], [4.502, 9.325, 22.16], [8.001, 1.356, 21.97], [4.502, 7.859, 23.556], [1.158, 0.948, 19.745], [7.857, 1.226, 19.775], [0.998, 2.605, 23.556], [4.387, 6.754, 16.933], [6.245, 3.753, 23.979], [0.764, 6.524, 19.899], [7.95, 6.811, 19.844], [9.716, 3.873, 17.901], [8.003, 7.859, 23.557], [2.893, 1.912, 16.976], [6.249, 5.193, 22.455], [2.749, 5.194, 22.462], [6.524, 4.021, 18.876], [2.431, 5.261, 20.204], [1.001, 7.861, 23.561], [9.749, 1.314, 23.927], [0.848, 3.701, 16.256], [2.758, 2.306, 19.955], [6.091, 0.103, 20.333], [9.751, 5.196, 22.462], [8.004, 6.605, 21.974], [4.695, 8.956, 19.864], [6.533, 5.393, 20.298], [9.603, 5.424, 16.071], [8.001, 4.079, 22.169], [8.005, 9.328, 22.164], [4.025, 7.538, 18.698], [2.751, 6.566, 23.932], [2.338, 0.303, 15.136], [2.747, 1.311, 23.917], [1.0, 4.08, 22.174], [6.254, 6.563, 23.927], [7.658, 6.333, 16.38], [9.724, 0.416, 20.316], [4.496, 4.076, 22.164], [7.999, 2.607, 23.556], [9.748, 3.756, 23.988], [4.695, 1.712, 19.79], [10.22, 9.575, 15.57], [0.997, 6.608, 21.978], [4.76, 3.652, 13.486], [1.906, 8.647, 14.927], [8.529, 2.967, 16.475], [8.464, 0.162, 17.928], [4.439, 10.444, 18.399], [8.283, 7.916, 17.199], [7.369, 2.385, 14.026], [3.706, 8.081, 13.654], [5.12, 6.987, 13.814], [1.059, 5.88, 16.243], [5.32, 0.607, 15.748], [6.386, 1.887, 18.159], [7.302, 1.188, 16.457], [3.786, 0.185, 16.605], [0.141, 2.129, 14.307], [2.91, 3.08, 14.213], [6.512, 8.114, 19.784], [6.715, 7.496, 12.781], [8.49, 0.032, 13.766], [0.986, 10.268, 18.168], [1.737, 2.206, 15.261], [9.175, 3.663, 14.649], [0.873, 7.628, 16.888], [3.544, 8.733, 16.324]]}, "structure_after_r2SCAN": {"cell_angstrom": [10.5, 10.5, 29.0], "elements": "Si O O Si O O Si O O O O O O O O O O O Si Si O Si O O O O Si Si O O Si O O Si Si O Si O Si Si O O O O Si Si O O O O O O O Si Si O O O Si Si Si O O Si O O O Si O O O Si O O O O Hf O O O O Hf O O O O Hf O O O O O O Hf O Hf O O Hf O O O O Hf Hf Hf Hf Hf O Hf Hf Hf Hf O Hf Hf Hf O Hf O O O O Hf O Hf O O O O O O O O O O Hf O O Hf O Hf O O Tm Tm O O O O O O Nb Nb O O Tm Nb O O O O O O Nb Tm O O", "tags": "001001101000110110010000100110111011001001111000011011011100100101110101111211211112112222121222212212221121211121221122111221112212122211222112111111111111111111111111", "positions_angstrom": [[9.808, 4.388, 5.807], [6.827, 3.411, 7.601], [0.258, 8.304, 10.552], [0.954, 9.727, 6.254], [6.502, 7.398, 5.258], [4.908, 6.694, 9.692], [3.0, 4.487, 8.968], [2.878, 5.903, 8.163], [8.527, 7.463, 9.601], [0.759, 0.532, 5.269], [5.803, 4.938, 5.81], [9.678, 7.114, 7.262], [4.862, 5.553, 14.635], [4.86, 10.259, 10.633], [9.866, 4.404, 7.422], [3.411, 8.564, 8.955], [9.041, 8.008, 14.0], [4.779, 7.23, 7.096], [6.358, 0.833, 6.242], [5.616, 1.16, 10.997], [8.28, 4.0, 5.413], [10.03, 7.358, 5.699], [0.396, 3.266, 5.314], [7.738, 0.859, 7.141], [5.293, 5.467, 12.189], [0.888, 8.255, 5.573], [6.811, 3.658, 6.004], [0.847, 9.622, 11.309], [9.017, 1.954, 11.856], [4.859, 0.7, 6.958], [10.544, 4.249, 8.886], [9.917, 3.08, 9.814], [4.968, 2.294, 11.909], [3.263, 0.778, 7.393], [5.82, 3.296, 8.872], [3.44, 4.766, 10.508], [3.914, 7.117, 8.439], [10.159, 9.804, 7.276], [9.724, 9.482, 14.036], [6.037, 6.415, 6.454], [4.265, 3.652, 8.42], [8.048, 5.593, 14.007], [6.012, 1.839, 9.546], [1.589, 3.778, 8.769], [4.97, 5.372, 10.622], [0.844, 1.93, 6.119], [7.196, 6.24, 7.612], [6.655, 10.052, 5.261], [10.175, 5.834, 5.132], [6.318, 5.636, 17.064], [10.492, 5.684, 9.673], [2.39, 1.992, 6.682], [0.448, 0.604, 10.801], [3.475, 9.873, 9.923], [7.415, 8.677, 5.656], [0.43, 9.474, 12.896], [9.38, 6.456, 11.881], [3.119, 0.69, 9.005], [9.21, 0.554, 7.788], [8.287, 7.394, 8.03], [8.332, 6.879, 13.042], [6.299, 2.237, 5.398], [8.869, 8.301, 5.011], [9.722, 1.606, 10.44], [10.222, 1.77, 7.319], [6.136, 4.415, 10.002], [6.885, 0.572, 11.86], [7.912, 1.297, 12.845], [7.6, 8.695, 7.298], [8.926, 0.67, 9.372], [2.43, 9.941, 6.922], [9.84, 6.967, 10.419], [8.574, 5.412, 17.925], [6.285, 7.552, 15.286], [3.213, 5.473, 16.732], [6.673, 9.013, 23.649], [2.873, 3.929, 18.401], [3.283, 10.263, 20.054], [3.175, 9.016, 23.651], [1.04, 2.733, 18.445], [10.127, 5.491, 20.073], [10.245, 9.258, 17.527], [6.679, 2.743, 20.166], [4.919, 6.61, 21.647], [8.856, 3.064, 18.917], [2.437, 9.594, 11.137], [4.918, 2.612, 23.223], [10.171, 6.574, 23.608], [1.421, 9.335, 21.838], [3.171, 3.761, 23.661], [1.801, 6.552, 14.3], [6.669, 1.32, 23.594], [4.889, 3.638, 18.4], [3.172, 10.45, 22.118], [1.414, 1.365, 21.638], [6.673, 10.451, 22.121], [4.917, 1.36, 21.637], [1.068, 5.311, 17.975], [10.172, 10.454, 22.124], [10.173, 9.018, 23.656], [10.277, 7.966, 19.163], [4.922, 9.333, 21.832], [8.422, 1.364, 21.642], [4.923, 7.866, 23.228], [1.575, 0.992, 19.436], [8.253, 1.257, 19.475], [1.419, 2.612, 23.228], [4.741, 6.795, 16.664], [6.666, 3.761, 23.651], [1.171, 6.526, 19.587], [8.351, 6.845, 19.532], [10.088, 3.899, 17.616], [8.424, 7.867, 23.228], [3.176, 1.955, 16.68], [6.67, 5.201, 22.127], [3.17, 5.202, 22.133], [6.906, 4.06, 18.577], [2.832, 5.271, 19.875], [1.422, 7.869, 23.233], [10.169, 1.322, 23.598], [1.144, 3.767, 15.894], [3.161, 2.344, 19.648], [6.504, 0.131, 20.0], [10.171, 5.204, 22.134], [8.425, 6.613, 21.646], [5.095, 9.002, 19.553], [6.942, 5.422, 19.99], [9.926, 5.497, 15.751], [8.422, 4.087, 21.841], [8.425, 9.335, 21.836], [4.365, 7.589, 18.419], [3.172, 6.574, 23.604], [2.64, 0.349, 14.822], [3.167, 1.319, 23.589], [1.42, 4.088, 21.846], [6.674, 6.571, 23.598], [8.013, 6.43, 16.138], [10.141, 0.403, 19.966], [4.917, 4.084, 21.836], [8.42, 2.615, 23.228], [10.169, 3.764, 23.66], [5.105, 1.757, 19.484], [10.5, 9.646, 15.408], [1.417, 6.615, 21.65], [5.26, 3.637, 13.484], [2.17, 8.706, 14.719], [8.898, 2.982, 16.167], [8.816, 0.211, 17.655], [4.829, 10.484, 18.064], [8.647, 7.957, 17.049], [7.433, 2.496, 13.838], [3.972, 8.096, 13.42], [5.396, 7.037, 13.605], [1.409, 5.912, 15.947], [5.6, 0.738, 15.424], [6.754, 1.925, 17.872], [7.636, 1.215, 16.169], [4.101, 0.246, 16.317], [0.472, 2.191, 13.97], [3.284, 3.143, 13.994], [6.895, 8.129, 19.478], [6.965, 7.524, 12.508], [8.595, 0.154, 13.838], [1.414, 10.297, 17.859], [2.065, 2.242, 14.945], [9.548, 3.752, 14.385], [1.212, 7.663, 16.607], [3.842, 8.804, 16.05]]}, "notes_on_the_results": {"known_limit": "Where our DFT code holds a lanthanide's 4f shell in the core, it uses pslibrary's PAW files with an added f projector. That projector was set by agreement with VASP, so a repeat in VASP isn't wholly independent. "}, "run_times": ["melt and quench of 2 cells with the learned potential PET-MAD, 64 runs (168 atoms): 2,195 to 6,364 s each on 4 vCPUs (AMD EPYC, Intel Xeon).", "r²SCAN relaxation in our DFT code, 128 runs (168 atoms): 156 to 834 s each on 16 vCPUs (AMD EPYC, Intel Xeon).", "HSE06 single point in our DFT code, 4 runs (168 atoms): 662 to 961 s each on 16 vCPUs (AMD EPYC)."]}